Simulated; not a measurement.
{"formula": "La3Zn2Al", "space_group": "P-3m1", "property": "plasma frequency and Fermi velocity", "method": {"name": "r²SCAN", "program": "The DFT code and BoltzTraP2 26.3.1", "known_error": "In our tests on 28 metals, its plasma frequencies missed the measured ones by 13% in the median and were mostly too high, most of all in the magnets Fe and FeSn, at 1.7 and 2.6 times the measured."}, "notes": ["BoltzTraP2 interpolated the bands from 12219 irreducible k-points. The sums over the Fermi surface are at 300 K, without spin–orbit coupling. The plasma frequency is Drude's, unscreened. All electrons are taken to have one mean free path λ, which isn't calculated. Correlations that make electrons heavier are left out."], "structure": {"cell": {"a": 5.338, "c": 13.108}, "sites": [["La", "2c", 0, 0, 0.2478], ["La", "2d", "1/3", "2/3", 0.0794], ["La", "2d", "1/3", "2/3", 0.5816], ["Zn", "1a", 0, 0, 0], ["Zn", "1b", 0, 0, 0.5], ["Zn", "2d", "1/3", "2/3", 0.8305], ["Al", "2d", "1/3", "2/3", 0.3307]], "relaxed_in": "r²SCAN", "starting_structure": "a calculated one from the Alexandria database"}, "values": {"plasma_frequency_eV": 3.0, "rms_fermi_velocity_1e5_m_per_s": 2.98, "resistivity_times_mean_free_path_1e-16_ohm_m2": 19.4, "lowest_plasma_frequency_eV": 2.95, "highest_plasma_frequency_eV": 3.03, "resistivity_times_mean_free_path_along_best_axis_1e-16_ohm_m2": 18.6, "resistivity_times_mean_free_path_along_worst_axis_1e-16_ohm_m2": 21.1}, "ground_state": {"method": "r²SCAN", "program": "dft", "energy_above_hull_meV_per_atom": 32, "magnetic_order": "none"}, "notes_on_the_results": {"notes": ["The plasma frequency is 3.03 eV in the ab plane and 2.95 along c, with a root mean square of 3.00. On their own k-mesh, these sums have 1.05 states per eV and atom at the Fermi level.", "The resistivity times λ is 18.6 × 10⁻¹⁶ Ω m² in the ab plane and 21.1 along c, with a harmonic mean of 19.4."]}, "run_times": {"this_property": ["r²SCAN single point with band energies (12 atoms, 144 k-points, bands at 31 k-points): 21 s on 4 vCPUs (AMD EPYC).", "r²SCAN single point with band energies, 20 runs (12 atoms, 144 k-points): from 11 s (bands at 69 k-points) to 94 s (bands at 1,745 k-points) on 16 vCPUs (AMD EPYC), summing to 20 min.", "BoltzTraP2, band interpolation and Boltzmann transport, 5 runs (12 atoms, 9 bands): from 4 s (204 irreducible k-points) to 20 s (1,429 irreducible k-points) on 4 vCPUs (AMD EPYC), summing to 42 s.", "BoltzTraP2, band interpolation and Boltzmann transport, 2 runs (12 atoms, 9 bands): 68 s (3,923 irreducible k-points) and 9.2 min (12,219 irreducible k-points) on 32 vCPUs.", "Together these used 11 vCPU-hours."]}}